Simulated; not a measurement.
{"formula": "PbSe", "space_group": "Cm", "property": "Bader charges", "method": {"name": "r²SCAN+rVV10, with Bader's analysis of the density", "program": "our DFT code", "known_error": "In our tests on over 100 crystals, our DFT code's and VASP's mean charges of an element differed by 0.01 e in the median, and by about 0.3 e at most, in perchlorates, where our DFT code's match a calculation with all the electrons."}, "notes": ["A Bader charge is not an oxidation state: in a salt it's usually smaller, and in an alloy it also counts how the atoms share the space.", "Our own script averages the atoms' charges, and gives any maximum of the density on a bond between two like atoms of a non-metal or metalloid to those atoms.", "The values leave out spin–orbit coupling.", "The remaining notes are on the crystal's structure and ground state.", "Without spin–orbit coupling, the gap in r²SCAN+rVV10 of a compound of Pb, Bi or Po can be far wider than the real one, as it is in PbTe and Bi₂Te₃.", "With spin–orbit coupling a gap in r²SCAN+rVV10 is usually too narrow, so it needn't be nearer the real one than the gap without."], "structure": {"cell": {"a": 11.742, "b": 4.222, "c": 8.009, "beta": 116.09}, "sites": [["Pb", "2a", 0, 0, 0], ["Pb", "2a", 0.1519, 0, 0.6566], ["Pb", "2a", 0.3314, 0, 0.2956], ["Se", "2a", 0.4095, 0, 0.7272], ["Se", "2a", 0.5954, 0, 0.3771], ["Se", "2a", 0.7672, 0, 0.02]], "relaxed_in": "r²SCAN+rVV10", "starting_structure": "a calculated one from the Alexandria database"}, "values": {"mean_charges_e": {"Pb": 0.88, "Se": -0.88}, "mean_basin_volumes_Å3": {"Pb": 27.1, "Se": 32.4}}, "ground_state": {"method": "r²SCAN+rVV10", "program": "our DFT code", "energy_above_hull_meV_per_atom": 77, "magnetic_order": "none"}, "notes_on_the_results": {"notes": ["The remaining notes are on the crystal's structure and ground state.", "The crystal lies 77 meV per atom above another structure of this formula, a measured one (COD 9011360) in space group Fm-3m."]}, "run_times": {"this_property": ["Our DFT code, r²SCAN+rVV10 single point with Bader charges (6 atoms, 240 k-points): 36 s on 4 vCPUs (AMD EPYC)."]}}